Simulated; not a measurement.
{"formula": "LiLa2VO6", "space_group": "P-1", "property": "Bader charges", "method": {"name": "r²SCAN, with Bader's analysis of the density", "program": "our DFT code", "known_error": "In our tests on over 100 crystals, our DFT code's and VASP's mean charges of an element differed by 0.01 e in the median, and by about 0.3 e at most, in perchlorates, where our DFT code's match a calculation with all the electrons."}, "notes": ["Sites are numbered by element in the order of the structure's list, and are given only where an element's atoms differ by 0.05 e or more.", "A Bader charge is not an oxidation state: in a salt it's usually smaller, and in an alloy it also counts how the atoms share the space.", "Our own script averages the atoms' charges, and gives any maximum of the density on a bond between two like atoms of a non-metal or metalloid to those atoms.", "The remaining notes are on the crystal's structure and ground state.", "In a chromate or an alkali metal's vanadate, the gap in r²SCAN can be too wide, as four were by 15 to 23% in our tests."], "structure": {"cell": {"a": 5.822, "b": 5.81, "c": 8.52, "alpha": 98.07, "beta": 100.77, "gamma": 92.75}, "sites": [["Li", "2i", 0.1648, 0.1644, 0.5003], ["La", "2i", 0.2098, 0.475, 0.8511], ["La", "2i", 0.2951, 0.0393, 0.1498], ["V", "2i", 0.2903, 0.6787, 0.4394], ["O", "2i", 0.0045, 0.7497, 0.9978], ["O", "2i", 0.0746, 0.8569, 0.3668], ["O", "2i", 0.1721, 0.4017, 0.3591], ["O", "2i", 0.3435, 0.7261, 0.6441], ["O", "2i", 0.4737, 0.2405, 0.6387], ["O", "2i", 0.4934, 0.248, 0.9929]], "relaxed_in": "r²SCAN", "starting_structure": "a measured one from the Crystallography Open Database"}, "values": {"mean_charges_e": {"Li": 0.89, "La": 2.16, "V": 2.23, "O": -1.24}, "charges_of_unlike_sites_e": {"O1": -1.36, "O2": -1.26, "O3": -1.18, "O4": -1.12, "O5": -1.17, "O6": -1.35}, "mean_basin_volumes_Å3": {"Li": 3.0, "La": 18.7, "V": 7.3, "O": 15.3}}, "ground_state": {"method": "r²SCAN", "program": "our DFT code", "energy_above_hull_meV_per_atom": 0, "magnetic_order": "none"}, "run_times": {"this_property": ["Our DFT code, r²SCAN single point with Bader charges (20 atoms, 160 k-points): 18 s on 16 vCPUs (AMD EPYC)."]}}